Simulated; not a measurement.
{"fragment": "HCl", "formula": "HCl", "covered_by": "N*, 12 in the cell, or 9.7 a nm²", "face": "tetragonal MoSi₂(112)", "about": "Part of a network of reactions for the thermal atomic layer deposition of MoSi2 on itself. The slab was cut from the crystal at rev-vdW-DF2's lattice (a = 3.215, c = 7.867 Å), and is 8.3 Å thick, with its lowest 57% of atoms held and Si outermost. In rev-vdW-DF2 it had the lowest surface energy of 19 endings of 9 low-index faces that aren't polar, each in its smallest cell, at chemical potentials midway between those of the film's equilibria with its two neighbouring solids. In rev-vdW-DF2's tests of this slab with Cl, CO and an adatom, a finer k-mesh than the energies' moved an energy of adsorption by up to 0.02 eV (1.8%), a wider cell (where the site was the same) by 0.03 eV (2.3%), and more held layers by 0.09 eV (7.4%), where the percentages are of those energies' mean size. Its outer atoms shift off their symmetric places, in patterns that lie within 0.02 eV a cell of one another. The film is taken to be this form of the crystal, though it may grow in another, or be amorphous.", "method": "Plane-wave PAW DFT in our DFT code. rev-vdW-DF2 made the structures and vibrations, from starts that learned potentials proposed, and r²SCAN+rVV10, optB88-vdW and RPBE are single points on those structures. optB88-vdW is close kin to rev-vdW-DF2, so their agreement shows little. RPBE has no dispersion, so it binds large fragments too weakly, to the slab and to each other. A star marks what is adsorbed. Energies are electronic, with no zero-point energy unless they say so. PET-MAD ran with D3 dispersion. The slab is Mo24Si60, with its lowest 48 atoms held, in a cell of 1.24 nm² by 25 Å, with a dipole correction. Its k-mesh is 2×2 shifted for structures and 3×3 for energies, which are extrapolated from a Gaussian smearing of 0.2 eV. Each energy had a search for lower electronic states. rev-vdW-DF2's also tested for a magnet, and the other methods have spin only where it found one. In a bond or a structure the slab's atoms are marked (s) and the layer's (l), and z is from the slab's highest atom under the layer alone. Atoms count as bonded within 1.22 times the sum of their covalent radii plus 0.1 Å, and hollows of different stacking aren't told apart. Wavenumbers are with the slab held still, so by the reduced mass the stretch of a bond to one of its atoms is too low, by up to about half where that atom is much the lighter. The layer is held still too, so the stretch of a heavy atom's bond to one of its light atoms can be several times too low. The layer's copies are spectators, and whatever the equation names is added to them. Every structure has that same count, which stay whole on the slab but are arranged anew, and its energy is taken against the layer alone, as its own search arranged it, which needn't be the lowest way. What is added can squeeze the spectators into the rest of a small cell, which can cost more than on a wide face at this coverage. Only a metal atom that is added, bare or in a complex, may bond to spectators, and not if one of its ligands is their like. Any other bond to one counts as another species, and so as another step. Whether such a layer would form, or last at a process's temperature, isn't tested here.", "the_layer_alone_in_rev-vdW-DF2": {"copies_by_their_bonds": {"N to 1 Mo and 2 Si": 8, "N to 3 Si": 2, "N to 1 Mo and 3 Si": 1, "N to 2 Mo and 2 Si": 1}, "it_rebuilds_the_face": "It moves atoms of the slab by up to about 1.6 Å."}, "known_errors": ["Against 9 binding energies of H, O and small molecules on Ru, Rh and Ir, derived from measurements, the mean absolute error was 0.33 eV (29% of the mean size) in rev-vdW-DF2, 0.49 (43%) in r²SCAN+rVV10, 0.33 (29%) in optB88-vdW and 0.29 (25%) in RPBE. In rev-vdW-DF2, all of them were too strong. RPBE's error is mostly that of NH₃ and two alkanes, which it binds too weakly or not at all. In rev-vdW-DF2, 7 differences between them of over 0.2 eV (0.61 on average) were 25% off, and 100% had the right sign. So rev-vdW-DF2 missed our pass mark (0.2 eV and 25%, with differences under 50% off and 85% right in sign). Trends between faces are barely tested. No measured case had a halogen, a precursor or a large ligand, or was on Mo or a compound.", "That check is of clean faces. Among spectators only two values were checked, water's binding among O on Ru and CO's barrier to burning among O on Rh (with 0.44 of a layer, against the measured 0.5), and the mean absolute error was 0.18 eV (20% of the mean size) in rev-vdW-DF2, 0.33 (37%) in r²SCAN+rVV10, 0.18 (21%) in optB88-vdW and 0.27 (30%) in RPBE. These are too few for a pass.", "A lower arrangement may exist. A fragment that is no step's reactant has seldom had such a start.", "Of 161 random states and tops on covered faces, a search twice as long from another seed found one lower by over 0.1 eV for 29 (18%), by 1.12 eV at most, and only a higher one for 25. It found one for 1 of the 2 that had none.", "In 14 random cases with no spin in the narrower cells, VASP's r²SCAN+rVV10 gave the saddles' heights over their two ends within 0.008 eV of this program's on average (1.0% of their mean size), and 0.04 eV at worst."], "search": "The learned potential PET-MAD relaxed 68 starts, and then 32 changes to the lowest. Some were set aside, as it bonded to a spectator (43 starts); it broke up (4 starts); one of the slab's atoms left its site (1 start); two spectators came within bonding distance (1 start). Another learned potential relaxed the lowest again. DFT relaxed 5 of the proposed structures.", "reaction": "HCl(g) → HCl*", "its_energy_eV": {"covered": {"rev-vdW-DF2": -0.38, "r²SCAN+rVV10": -0.39, "optB88-vdW": -0.41, "RPBE": 0.02, "range": "0.43 eV, 143% of their mean size (0.03 eV without RPBE)", "signs": "too near zero to tell"}, "clean": {"rev-vdW-DF2": -0.27, "r²SCAN+rVV10": -0.29, "optB88-vdW": -0.3, "RPBE": 0.01}}, "in_rev-vdW-DF2": {"bonded": "it lies clear of the slab", "bonded_on_the_clean_face": "no bond to the slab", "bonds_to_the_slab_Å": "none, and the nearest contact is 2.69 Å", "own_bonds_Å": {"Cl1–H2": 1.36}, "bader_charge_e": -0.08, "bader_charges_e": {"Cl1": -0.44, "H2": 0.35}, "work_function_eV": {"the_layer_alone": 5.07, "with_it": 5.5}, "wavenumbers_cm-1": "27 56 105 680 741 1932", "to_the_nearest_spectators_Å": ["H2–N(l) 1.69", "Cl1–N(l) 3.40", "H2–N(l) 3.48"], "structure_Å": "Cl1 0.00 0.00 2.18; H2 -0.22 -0.93 1.21; N(l) -0.41 -2.07 -0.03; N(l) -0.62 2.34 -0.21; N(l) -3.24 -1.22 -0.48"}, "doubts": ["Some of these results are doubtful; see the notes after them."], "notes_on_the_results": {"doubts": ["HCl*, with the layer, moves an atom of the slab by about 1.6 Å, so it doesn't simply lie on the face as that was cut.", "In rev-vdW-DF2 3 of 5 starts of HCl* didn't stay as they were. The lowest of those became Cl* + H*, 1.84 eV below the given state, which may be short-lived."]}, "run_times": ["a search for a fragment's layers with the learned potential PET-MAD (102 atoms): 1,936 s on 16 vCPUs (AMD EPYC).", "anneals by molecular dynamics, and relaxations with a learned potential, and not DFT (96 atoms): 38 s on one shared H100.", "relaxations with a learned potential, and not DFT, 2 runs (96 to 98 atoms): 2 to 3 s each on one shared H100.", "rev-vdW-DF2 relaxation of a slab in our DFT code, 9 runs (96 to 98 atoms): 94 to 471 s each on 16 vCPUs (AMD EPYC, Intel Xeon).", "rev-vdW-DF2 single point on a slab in our DFT code, with a search for lower electronic states, 4 runs (96 to 98 atoms): 29 to 261 s each on 16 vCPUs (AMD EPYC).", "a search for a fragment's poses with the learned potential PET-MAD (86 atoms): 168 s on 16 vCPUs (AMD EPYC).", "a search for a fragment's poses among spectators with the learned potential PET-MAD (98 atoms): 601 s on 16 vCPUs (AMD EPYC).", "r²SCAN+rVV10 single point on a slab in our DFT code, with a search for lower electronic states, 2 runs (96 to 98 atoms): 141 to 255 s each on 16 vCPUs (AMD EPYC, Intel Xeon).", "optB88-vdW single point on a slab in our DFT code, with a search for lower electronic states, 2 runs (96 to 98 atoms): 59 to 136 s each on 16 vCPUs (Intel Xeon).", "RPBE single point on a slab in our DFT code, with a search for lower electronic states, 2 runs (96 to 98 atoms): 30 to 49 s each on 16 vCPUs (AMD EPYC).", "rev-vdW-DF2 force constants of an adsorbate by finite differences in our DFT code (98 atoms): 177 s on 16 vCPUs (AMD EPYC)."]}